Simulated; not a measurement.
{"formula": "BN2H7", "space_group": "Pbcn", "property": "relaxed structure and formation energy", "method": {"name": "r²SCAN+rVV10", "program": "dft", "known_error": "On molecular and organic crystals with hydrogen in our tests, none with a Hubbard U, it put 14 formation energies 0.1 eV per atom below their measured enthalpies, and made volumes 5% too small, on average. Its competing phases and elements may have used any of our builds. Put on one zero, their energies agreed within 0.13 meV per atom in nine of ten, but about one magnetic run in fifty ended in another state."}, "notes": ["A learned potential took the relaxation's first steps, and DFT finished it. No distortion of lower symmetry was looked for, except any that an order of spins or orbitals brings, so the crystal may be unstable against one.", "The hull is built from a list of measured and predicted phases of these elements, in the same method. Most of those were relaxed by a learned potential and then loosely by DFT, which in a few left the potential's cell as it was.", "The formation energy leaves out zero-point energy, which matters with so much hydrogen, and in our tests those of compounds rich in N–H bonds lay 0.06 to 0.19 eV per atom below their measured enthalpies.", "The cohesive energy is relative to free atoms, and not to free molecules.", "A label such as N1 counts that element's sites, in the structure's order.", "Our list of phases has no other structure of this formula, so none was compared.", "In a crystal of molecules, the gap in r²SCAN+rVV10 was typically 35 to 45% narrower than by G₀W₀ in our tests."], "structure": {"cell": {"a": 12.808, "b": 4.861, "c": 9.343}, "sites": [["B", "8d", 0.108, 0.1253, 0.1013], ["N", "8d", 0.1379, 0.1169, 0.9372], ["N", "8d", 0.1562, 0.3883, 0.8792], ["H", "8d", 0.035, 0.2848, 0.114], ["H", "8d", 0.0802, 0.0206, 0.88], ["H", "8d", 0.0824, 0.1084, 0.6338], ["H", "8d", 0.0928, 0.5031, 0.9075], ["H", "8d", 0.155, 0.3729, 0.7703], ["H", "8d", 0.1833, 0.204, 0.1683], ["H", "8d", 0.2077, 0.011, 0.9218]], "relaxed_in": "r²SCAN+rVV10", "before_relaxation": {"source": "a measured one from the Crystallography Open Database", "space_group": "Pbcn", "cell": {"a": 12.974, "b": 5.07, "c": 9.507}, "sites": [["B", "8d", 0.1072, 0.1361, 0.1013], ["N", "8d", 0.1384, 0.1217, 0.9391], ["N", "8d", 0.1566, 0.3809, 0.8793], ["H", "8d", 0.0334, 0.2845, 0.1091], ["H", "8d", 0.0811, 0.0273, 0.8856], ["H", "8d", 0.0823, 0.0861, 0.6369], ["H", "8d", 0.0928, 0.4876, 0.9075], ["H", "8d", 0.1563, 0.362, 0.7719], ["H", "8d", 0.181, 0.2182, 0.1679], ["H", "8d", 0.2056, 0.0202, 0.9262]]}}, "values": {"formation_energy_eV_per_atom": -0.182, "energy_above_hull_meV_per_atom": 247, "cohesive_energy_eV_per_atom": 3.41, "band_gap_eV": 6.18, "gap_is_direct": true, "least_direct_gap_eV": 6.18, "density_g_per_cm3": 1.05, "volume_Å3_per_atom": 7.27, "magnetic_order": "none", "dimensions_of_bonding": 0, "is_polar": false, "nearest_neighbours_Å": {"N–H": 1.02, "B–H": 1.21}, "neighbours": {"B": "3 H (1 at 1.21 and 2 at 1.22 Å) and 1 N at 1.58 Å", "N1": "2 H at 1.02 and 1.04 Å (109° apart), 1 N at 1.45 Å and 1 B at 1.58 Å (N–N–B 112°)", "N2": "2 H at 1.02 Å (107° apart) and 1 N at 1.45 Å", "H1, H3 and H6": "1 B at 1.21 to 1.22 Å", "H2 and H5": "1 N at 1.02 Å", "H4": "1 N at 1.02 Å, facing 1 N at 3.05 Å (N–H···N 114°, beyond van der Waals contact)", "H7": "1 N at 1.04 Å, facing 1 N at 1.89 Å (N–H···N 168°)"}, "lowest_mixture_of_other_formulas": [{"formula": "H2", "space_group": "I4/mmm", "share_of_atoms": 0.4, "formation_energy_eV_per_atom": -0.004, "structure_is_from": "the Materials Project"}, {"formula": "NH3", "space_group": "P2_13", "share_of_atoms": 0.4, "formation_energy_eV_per_atom": -0.365, "structure_is_from": "the Materials Project"}, {"formula": "BN", "space_group": "P6_3/mmc", "share_of_atoms": 0.2, "formation_energy_eV_per_atom": -1.409, "structure_is_from": "the Materials Project"}], "energy_above_that_mixture_meV_per_atom": 247}, "measured": ["Measured at 95 K: a = 12.974 Å, b = 5.070 Å and c = 9.507 Å (Mebs et al., The Journal of Physical Chemistry A, 2010; COD 1502676). The relaxed volume is 7.0% smaller. In the measured cell, the relaxed fractional coordinates put every atom but H within 0.06 Å of its measured place, and every H within 0.12 Å. A measured place of H is often rough, above all where it was found with X-rays, which hardly see H and put it too near the atom that it is bonded to.", "Measured: volume 7.82 Å³/atom (95 K, diffraction)."], "notes_on_the_results": {"notes": ["Its volume ends 7% smaller than in the measured structure from which it began. The calculation leaves out thermal and zero-point expansion.", "The strongest bonds, judged by their lengths, form separate BN₂H₇ groups, and the shortest contact between those is N–H at 1.89 Å. Between atoms other than H it is N–N at 2.91 Å.", "The formation energy is relative to α-rhombohedral B, N₂ molecules and H₂ molecules.", "The relaxed crystal is itself among the listed phases, one from the Materials Project, and the Materials Project or the COD lists a sample in its space group.", "No moments survive from a start with parallel spins.", "The band gap is direct, at Γ."]}, "run_times": {"relaxation_and_ground_state": ["The learned potential PET-MAD, first guess at the structure, which DFT may not use (80 atoms): 20 s on 4 vCPUs (Intel Xeon).", "r²SCAN+rVV10 single point (80 atoms, 16 k-points, spin-polarised): 24 s on 16 vCPUs (Intel Xeon).", "r²SCAN+rVV10 relaxation, 2 runs (80 atoms): 22 s (16 k-points, 13 steps) and 23 s (72 k-points, 2 steps) on 16 vCPUs (Intel Xeon).", "r²SCAN+rVV10 single point with band energies, 2 runs (80 atoms, 16 k-points): 7 s (bands at 5 k-points) and 24 s (bands at 58 k-points) on 16 vCPUs (Intel Xeon).", "Together these used 28 vCPU-minutes."]}}